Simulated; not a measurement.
{"formula": "AgAlGe2O6", "space_group": "C2/c", "property": "point defect", "of": {"defect": "F on O's site", "site": ["O", "8f", 0.1233, 0.1125, 0.6932]}, "method": {"name": "r²SCAN supercell at one k-point, searched from several starting structures in PBEsol, corrected for its size, and set against HSE06's band edges", "program": "VASP 6.6.1, with our DFT code for the band edges and the permittivity, and pydefect 0.10.1 for the correction"}, "notes": ["The remaining notes are on the crystal's structure and ground state.", "r²SCAN puts Cu's and Ag's filled d levels too high, so such a compound's gap is typically 0.8 to 1.5 eV too narrow, and can close."], "caution": "Some of these results are doubtful; see the notes after them.", "structure": {"cell": {"a": 9.997, "b": 10.932, "c": 5.432, "beta": 112.04}, "sites": [["Ag", "4e", 0, 0.0978, 0.25], ["Al", "4e", 0, 0.7855, 0.25], ["Ge", "8f", 0.1907, 0.417, 0.1875], ["O", "8f", 0.0928, 0.2894, 0.045], ["O", "8f", 0.1233, 0.1125, 0.6932], ["O", "8f", 0.1537, 0.4577, 0.4688]], "relaxed_in": "r²SCAN", "starting_structure": "a calculated one from the Alexandria database"}, "values": {"host_band_gap_eV": 3.24, "stable_charges": [1, -1], "transition_levels": [{"charges": "+1/-1", "above_valence_band_eV": 2.31, "below_conduction_band_eV": 0.93}], "formation_energy_with_fermi_level_at_valence_band_top_eV": {"+1": 0.28, "-1": 4.91}, "formation_energy_with_fermi_level_in_mid_gap_eV": 1.9, "growth_for_these_energies": {"chemical_potentials_from_elements_at_0_K_eV": {"F": -3.04, "O": -0.82}, "in_equilibrium_with": ["the phases into which the crystal would decompose, in its place", "elemental Ag", "solid GeO₂ from the Materials Project", "solid AgAlO₂ from the Materials Project", "solid Al₂GeO₅ (structure by analogy)", "solid Al₂GeO₄F₂ from the Materials Project"]}}, "ground_state": {"method": "r²SCAN", "program": "our DFT code", "energy_above_hull_meV_per_atom": 75, "magnetic_order": "none"}, "notes_on_the_results": {"notes": ["Charges from +1 to −1 were calculated, in a supercell of 80 atoms whose images lie 10.2 Å apart. There, at one mean-value k-point, away from Γ, VASP relaxed 15 defect structures with PBEsol, and then, with r²SCAN, the best at each charge that the defect held. A relaxation stops, often at its first step in the second functional, once it is predicted to gain under 4 meV more in the first or 8 meV in the second, and that gain is counted. One that runs out of steps may have up to 50 meV left. The size correction (after Kumagai and Oba) uses a static permittivity of 6.1 to 8.9 by axis. Of three sites it is on the one that is lowest at a charge of +1, by 0.05 and 0.36 eV in PBEsol. Its other charges were started only there, and on another site its levels may differ.", "Aligned by the mean electrostatic potential, HSE06's valence-band top lies 0.90 eV below r²SCAN's, and its conduction-band bottom 0.40 eV above r²SCAN's, whose gap is 1.94 eV with the supercell's settings. Unless it is said below, a deep level stays put while those edges move, so its depth changes by that edge's shift.", "The level (+1/−1) takes more than one electron at once (negative U), and there the charge 0 lies 0.30 eV higher with its electron self-trapped (and its self-interaction taken out).", "At a charge of +1, it has 1 Al at 1.73 Å and 1 Ag at 2.34 Å, where O had 1 Ge at 1.75 Å, 1 Al at 1.77 Å and 1 Ag at 2.26 Å (of which 1 Ge is now 2.65 Å away), and one Ge atom has moved 0.9 Å away from the defect's site. At a charge of −1, it has 1 Al at 1.73 Å and 1 Ag at 2.37 Å, where O had 1 Ge at 1.75 Å, 1 Al at 1.77 Å and 1 Ag at 2.26 Å (of which 1 Ge is now 2.52 Å away), and lies 1.5 Å off the site, and one Ag atom has moved 1.0 Å towards the defect's site.", "By these energies the crystal can't form from O₂ at 1000 K and 1 bar (−1.10 eV for O), so, of the growths that its competing phases allow, the one that needs the least of that gas is taken, whether or not it is the best. These energies put the crystal 75 meV per atom above its competing phases of other formulas, so it is taken as level with them, which narrows the chemical potentials' range or fixes them.", "The following capture's numbers are only for information, and aren't settled, since one of its two states is never stable. At a charge of 0 the defect can capture a hole from the valence-band top, which frees 2.61 eV. The atoms then move, by 4.7 amu^½ Å in mass-weighted distance, and give 1.51 eV to phonons, so the emission peaks at 1.10 eV. Of that relaxation, 0.35 eV is the correction for the cell's size, mostly for the ions' polarisation beyond it. The motion and its forces are only those within the cell. By the forces that set off that motion, the phonons' mean energy is 52 meV, and so the Huang–Rhys factor is 29. That makes the band 0.66 eV wide at half its height in the cold, and 0.76 eV at 300 K. The two states' parabolas cross 0.20 eV up, which is the classical barrier to capture without light. Any error in HSE06's gap passes into these energies. This capture is at the level (+1/0), 2.61 eV above the valence-band top and 0.63 eV below the conduction-band bottom. That isn't among the levels above, since the state at a charge of 0 misses being stable by 0.30 eV where it comes nearest. In that state the electron traps itself. 35% of its orbital is on one Ge, with 46% in all on four O nearby. The Ge's 4 bonds to O, of 1.71 to 1.99 Å, lengthen by between 0.04 and 0.49 Å.", "With the Fermi level at the valence-band top, the formation energy is 2.89 eV at a charge of 0. By these runs that charge is never stable.", "No growth is in equilibrium with so unstable a crystal. Its own atoms' chemical potentials are on average 0.07 eV higher than those that are used, and one element's may be many times that, which would shift the formation energies, but not the levels.", "Only the nearest neighbours are listed, so longer bonds may be left out. HSE06 often makes so wide a gap too narrow, by a few tenths of an eV or, in the widest, by over 2 eV, so levels may lie further from one edge or both than is given, and one just inside the true gap may be missed. The edges' error also passes into the formation energies of charged states, and of those with a shallow or localised carrier."], "on_the_method": {"known_error": "Twenty donors' levels were 0.15 eV from measured ones on average, but the seven deeper than 0.1 eV were 0.4 off and the worst 1.4; formation energies were 0.5 eV off for Schottky and Frenkel pairs, nearly all in halides, and a like calculation of neutral oxygen vacancies was 0.8 eV off."}}, "run_times": {"this_property": ["Our DFT code, r²SCAN single point (20 atoms, 36 k-points): 11 s on 4 vCPUs (AMD EPYC).", "Our DFT code, HSE06 single point with band energies (20 atoms, 36 k-points, bands at 1 k-point): 84 s on 16 vCPUs (AMD EPYC).", "Our DFT code, r²SCAN single point with band energies (20 atoms, 75 k-points, bands at 4 k-points): 15 s on 4 vCPUs (AMD EPYC).", "Our DFT code, r²SCAN DFPT Γ-point phonons, permittivity and Born charges with their ground state (20 atoms, 60 k-points, further k-points of its own for the field's response): 91 s on 16 vCPUs (AMD EPYC).", "pydefect, finite-size charge corrections, 19 runs: 2 to 3 s each on 4 vCPUs (AMD EPYC), summing to 50 s.", "Its runs, timed or not, include those on the perfect crystal, and any on an element, but not those behind its hull of competing phases."]}}